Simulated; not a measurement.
{"formula": "LiNbO3", "space_group": "C2/c", "property": "infrared spectrum", "method": {"name": "r²SCAN, from the harmonic vibrations at Γ and the Born charges", "program": "dft", "known_error": "In our tests of r²SCAN on 200 measured infrared and Raman lines of 41 crystals, half of the frequencies were within 1.6% and nine in ten within 7%, soft ones worst, but no intensity was compared with a measurement."}, "notes": ["By symmetry, the optical modes are 14Ag + 16Bg, seen in Raman spectra alone; and 13Au + 14Bu, seen in infrared spectra alone.", "Only a few kinds of bond are examined in naming a mode's motion, so it may also stretch others.", "The lines are at their harmonic, transverse frequencies. Stability away from Γ wasn't calculated. Intensities are areas, averaged over directions and for a mole of the formula as it's written. A relative one has the largest as 100, and is null where symmetry forbids the line. Brackets give the direction of the field that is absorbed. Only the main shares of the kinetic energy are given.", "The remaining notes are on the crystal's structure and ground state.", "In a wide-gap oxide of Ti, V, Nb, Ta, Mo or W, the gap in r²SCAN is typically 0 to 15% below the measured edge of absorption, by our tests."], "caution": "Some of these results are doubtful; see the notes after them.", "values": {"infrared_active_lines": 27, "strongest_line_cm-1": 310, "its_intensity_km_per_mol": 668, "total_intensity_km_per_mol": 5615, "highest_polar_longitudinal_frequency_cm-1": 826, "lines": [{"frequency_cm-1": 53, "symmetry": "Bu (⊥ b)", "relative_intensity": 0, "raman_active": false, "kinetic_energy": "Nb 64%, O 31%"}, {"frequency_cm-1": 59, "symmetry": "Au (∥ b)", "relative_intensity": 0, "raman_active": false, "kinetic_energy": "Nb 70%, O 29%"}, {"frequency_cm-1": 73, "symmetry": "Ag", "relative_intensity": null, "raman_active": true, "kinetic_energy": "Nb 79%"}, {"frequency_cm-1": 80, "symmetry": "Bg", "relative_intensity": null, "raman_active": true, "kinetic_energy": "Nb 61%, Li 36%"}, {"frequency_cm-1": 123, "symmetry": "Bg", "relative_intensity": null, "raman_active": true, "kinetic_energy": "Li 51%, Nb 27%, O 22%"}, {"frequency_cm-1": 124, "symmetry": "Bu (⊥ b)", "relative_intensity": 13, "raman_active": false, "kinetic_energy": "Li 88%"}, {"frequency_cm-1": 127, "symmetry": "Au (∥ b)", "relative_intensity": 0, "raman_active": false, "kinetic_energy": "Nb 70%, O 29%"}, {"frequency_cm-1": 159, "symmetry": "Bg", "relative_intensity": null, "raman_active": true, "kinetic_energy": "O 85%"}, {"frequency_cm-1": 173, "symmetry": "Ag", "relative_intensity": null, "raman_active": true, "kinetic_energy": "O 72%, Nb 15%"}, {"frequency_cm-1": 188, "symmetry": "Ag", "relative_intensity": null, "raman_active": true, "kinetic_energy": "Li 60%, O 23%, Nb 17%", "motion": "stretches Li–O"}, {"frequency_cm-1": 188, "symmetry": "Au (∥ b)", "relative_intensity": 28, "raman_active": false, "kinetic_energy": "Li 85%", "motion": "stretches Li–O"}, {"frequency_cm-1": 192, "symmetry": "Bg", "relative_intensity": null, "raman_active": true, "kinetic_energy": "O 78%, Li 17%"}, {"frequency_cm-1": 197, "symmetry": "Bu (⊥ b)", "relative_intensity": 32, "raman_active": false, "kinetic_energy": "Li 49%, O 45%", "motion": "stretches Li–O"}, {"frequency_cm-1": 233, "symmetry": "Bu (⊥ b)", "relative_intensity": 27, "raman_active": false, "kinetic_energy": "O 84%"}, {"frequency_cm-1": 235, "symmetry": "Ag", "relative_intensity": null, "raman_active": true, "kinetic_energy": "O 79%"}, {"frequency_cm-1": 237, "symmetry": "Au (∥ b)", "relative_intensity": 0, "raman_active": false, "kinetic_energy": "O 80%, Li 16%"}, {"frequency_cm-1": 247, "symmetry": "Bg", "relative_intensity": null, "raman_active": true, "kinetic_energy": "O 64%, Nb 27%"}, {"frequency_cm-1": 263, "symmetry": "Au (∥ b)", "relative_intensity": 78, "raman_active": false, "kinetic_energy": "O 71%, Nb 16%"}, {"frequency_cm-1": 267, "symmetry": "Ag", "relative_intensity": null, "raman_active": true, "kinetic_energy": "O 49%, Nb 30%, Li 21%"}, {"frequency_cm-1": 278, "symmetry": "Ag", "relative_intensity": null, "raman_active": true, "kinetic_energy": "O 48%, Li 27%, Nb 25%", "motion": "stretches Li–O"}, {"frequency_cm-1": 285, "symmetry": "Bg", "relative_intensity": null, "raman_active": true, "kinetic_energy": "Li 39%, Nb 32%, O 29%"}, {"frequency_cm-1": 290, "symmetry": "Bu (⊥ b)", "relative_intensity": 71, "raman_active": false, "kinetic_energy": "O 71%, Nb 24%"}, {"frequency_cm-1": 306, "symmetry": "Bg", "relative_intensity": null, "raman_active": true, "kinetic_energy": "Nb 74%, O 19%"}, {"frequency_cm-1": 307, "symmetry": "Au (∥ b)", "relative_intensity": 12, "raman_active": false, "kinetic_energy": "O 74%, Nb 24%", "motion": "stretches Nb–O"}, {"frequency_cm-1": 310, "symmetry": "Bu (⊥ b)", "relative_intensity": 100, "raman_active": false, "kinetic_energy": "O 48%, Li 35%, Nb 16%"}, {"frequency_cm-1": 329, "symmetry": "Ag", "relative_intensity": null, "raman_active": true, "kinetic_energy": "Nb 48%, O 47%"}, {"frequency_cm-1": 335, "symmetry": "Au (∥ b)", "relative_intensity": 47, "raman_active": false, "kinetic_energy": "Li 75%, O 23%", "motion": "stretches Li–O"}, {"frequency_cm-1": 351, "symmetry": "Bg", "relative_intensity": null, "raman_active": true, "kinetic_energy": "Li 45%, Nb 31%, O 24%"}, {"frequency_cm-1": 369, "symmetry": "Ag", "relative_intensity": null, "raman_active": true, "kinetic_energy": "Li 49%, Nb 44%", "motion": "stretches Li–O"}, {"frequency_cm-1": 371, "symmetry": "Bu (⊥ b)", "relative_intensity": 20, "raman_active": false, "kinetic_energy": "O 97%", "motion": "stretches Nb–O"}, {"frequency_cm-1": 396, "symmetry": "Au (∥ b)", "relative_intensity": 62, "raman_active": false, "kinetic_energy": "O 97%", "motion": "stretches Nb–O"}, {"frequency_cm-1": 408, "symmetry": "Bu (⊥ b)", "relative_intensity": 20, "raman_active": false, "kinetic_energy": "Li 73%, O 26%", "motion": "stretches Li–O"}, {"frequency_cm-1": 418, "symmetry": "Au (∥ b)", "relative_intensity": 14, "raman_active": false, "kinetic_energy": "O 94%"}, {"frequency_cm-1": 420, "symmetry": "Bg", "relative_intensity": null, "raman_active": true, "kinetic_energy": "Li 86%", "motion": "stretches Li–O"}, {"frequency_cm-1": 427, "symmetry": "Bu (⊥ b)", "relative_intensity": 35, "raman_active": false, "kinetic_energy": "O 78%, Li 18%"}, {"frequency_cm-1": 443, "symmetry": "Bu (⊥ b)", "relative_intensity": 58, "raman_active": false, "kinetic_energy": "Li 75%, O 24%", "motion": "stretches Li–O"}, {"frequency_cm-1": 465, "symmetry": "Ag", "relative_intensity": null, "raman_active": true, "kinetic_energy": "O 98%", "motion": "stretches Nb–O"}, {"frequency_cm-1": 466, "symmetry": "Bg", "relative_intensity": null, "raman_active": true, "kinetic_energy": "O 83%, Li 16%", "motion": "stretches Nb–O"}, {"frequency_cm-1": 475, "symmetry": "Bg", "relative_intensity": null, "raman_active": true, "kinetic_energy": "O 94%", "motion": "stretches Nb–O"}, {"frequency_cm-1": 482, "symmetry": "Ag", "relative_intensity": null, "raman_active": true, "kinetic_energy": "O 97%", "motion": "stretches Nb–O"}, {"frequency_cm-1": 490, "symmetry": "Bu (⊥ b)", "relative_intensity": 53, "raman_active": false, "kinetic_energy": "O 83%", "motion": "stretches Nb–O and Li–O"}, {"frequency_cm-1": 511, "symmetry": "Au (∥ b)", "relative_intensity": 2, "raman_active": false, "kinetic_energy": "O 94%", "motion": "stretches Nb–O"}, {"frequency_cm-1": 517, "symmetry": "Bg", "relative_intensity": null, "raman_active": true, "kinetic_energy": "O 89%", "motion": "stretches Nb–O"}, {"frequency_cm-1": 520, "symmetry": "Ag", "relative_intensity": null, "raman_active": true, "kinetic_energy": "O 98%", "motion": "stretches Nb–O"}, {"frequency_cm-1": 538, "symmetry": "Bg", "relative_intensity": null, "raman_active": true, "kinetic_energy": "Li 65%, O 33%", "motion": "stretches Li–O"}, {"frequency_cm-1": 561, "symmetry": "Bu (⊥ b)", "relative_intensity": 18, "raman_active": false, "kinetic_energy": "O 59%, Nb 24%, Li 16%", "motion": "stretches Nb–O"}, {"frequency_cm-1": 591, "symmetry": "Au (∥ b)", "relative_intensity": 92, "raman_active": false, "kinetic_energy": "O 91%", "motion": "stretches Nb–O"}, {"frequency_cm-1": 605, "symmetry": "Bu (⊥ b)", "relative_intensity": 46, "raman_active": false, "kinetic_energy": "O 83%", "motion": "stretches Nb–O"}, {"frequency_cm-1": 627, "symmetry": "Bg", "relative_intensity": null, "raman_active": true, "kinetic_energy": "O 91%", "motion": "stretches Nb–O"}, {"frequency_cm-1": 640, "symmetry": "Ag", "relative_intensity": null, "raman_active": true, "kinetic_energy": "O 92%", "motion": "stretches Nb–O"}, {"frequency_cm-1": 671, "symmetry": "Au (∥ b)", "relative_intensity": 0, "raman_active": false, "kinetic_energy": "O 80%, Nb 20%", "motion": "stretches Nb–O"}, {"frequency_cm-1": 675, "symmetry": "Bg", "relative_intensity": null, "raman_active": true, "kinetic_energy": "O 85%", "motion": "stretches Nb–O"}, {"frequency_cm-1": 683, "symmetry": "Ag", "relative_intensity": null, "raman_active": true, "kinetic_energy": "O 90%", "motion": "stretches Nb–O"}, {"frequency_cm-1": 724, "symmetry": "Ag", "relative_intensity": null, "raman_active": true, "kinetic_energy": "O 96%", "motion": "stretches Nb–O"}, {"frequency_cm-1": 727, "symmetry": "Bg", "relative_intensity": null, "raman_active": true, "kinetic_energy": "O 90%", "motion": "stretches Nb–O and Li–O"}, {"frequency_cm-1": 785, "symmetry": "Bu (⊥ b)", "relative_intensity": 10, "raman_active": false, "kinetic_energy": "O 98%", "motion": "stretches Nb–O"}, {"frequency_cm-1": 800, "symmetry": "Au (∥ b)", "relative_intensity": 2, "raman_active": false, "kinetic_energy": "O 94%", "motion": "stretches Nb–O"}]}, "structure": {"cell": {"a": 5.592, "b": 8.769, "c": 9.816, "beta": 93.44}, "sites": [["Li", "4e", 0, 0.1309, 0.25], ["Li", "4e", 0, 0.7483, 0.25], ["Nb", "8f", 0.2508, 0.4268, 0.0136], ["O", "8f", 0.0616, 0.0455, 0.6172], ["O", "8f", 0.079, 0.4212, 0.6007], ["O", "8f", 0.194, 0.2493, 0.1245]], "relaxed_in": "r²SCAN", "starting_structure": "a calculated one from the Materials Project"}, "ground_state": {"method": "r²SCAN", "program": "dft", "energy_above_hull_meV_per_atom": 54, "magnetic_order": "none"}, "notes_on_the_results": {"notes": ["The second strongest line, at 591 cm⁻¹, is 92% as strong as the strongest, so a small error could make them change places.", "The Born charges, as means over directions and each element's atoms, are 1.24 for Li, 5.63 for Nb and −2.29 for O. A line's dipole needn't follow from the mean Born charges, since their principal values run from 0.85 to 1.62 for Li, from 3.12 to 7.21 for Nb and from −4.22 to −0.81 for O.", "The remaining notes are on the crystal's structure and ground state.", "The crystal lies 54 meV per atom above another structure of this formula, a measured one (COD 2101175) in space group R3c."]}, "run_times": {"this_property": ["r²SCAN DFPT Γ-point phonons, permittivity and Born charges with their ground state (20 atoms, 42 k-points, further k-points of its own for the field's response): 40 s on 16 vCPUs (Intel Xeon)."]}}